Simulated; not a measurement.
{"formula": "Sr2Pd6BP", "space_group": "R-3m", "property": "orbital make-up of the electronic states", "method": {"name": "r²SCAN, with Löwdin's projections of the states", "program": "our DFT code", "known_error": "In our tests on 61 crystals, our DFT code and VASP agreed within 0.05 eV on a centre and 1 point on a share nine times in ten, but another choice of orbitals often changes a share by 10 to 60% of itself, and typically moves a centre by 0.1 eV, or by 0.3 for an early metal's d and 0.7 for a metal's p."}, "notes": ["Our DFT code projects the states on free atoms' orbitals, made orthogonal by Löwdin's method, and our own script averages over energy, so counts and shares are approximate.", "A shell's centre is the mean energy of the middle 80% of its filled states, over all its element's atoms, and its marks are the means around their 10% and 90% points. Its count includes its share of the bonds, so a formally empty shell has one too.", "Energies are from the Fermi level, and states are counted down to −12 eV, or −17 for B 2p and P 3p. A shell may have gaps between its marks, so its centre is a mean and needn't be a level. Weight in a distant band can pull a mark far out, and the centre too.", "Densities of states are of both spins, and are converged to about 5%, except beside narrow peaks and in dips. Those at the Fermi level are averaged over about 0.1 eV, so beside a steep edge they take in its tail.", "The rest of the states lies in shells that aren't named, such as most elements' outer s, or in no orbital, as between the atoms. Most metals' empty p shells aren't projected on, so their neighbours' counts and shares take in part of that weight.", "The empty d shell of Sr is projected on for the shares, and not for the counts.", "The d shell of Sr is wide enough to take in part of the neighbours' states, so its weight at the Fermi level can be too high."], "structure": {"cell": {"a": 5.955, "c": 17.533}, "sites": [["Sr", "6c", 0, 0, 0.223], ["Pd", "18h", 0.1568, 0.8432, 0.605], ["B", "3a", 0, 0, 0], ["P", "3b", 0, 0, 0.5]], "relaxed_in": "r²SCAN", "starting_structure": "a calculated one from the Alexandria database"}, "values": {"filled_shells": {"Pd 4d": {"electrons_per_atom": 9.4, "centre_eV": -3.15, "lower_mark_eV": -5.0, "upper_mark_eV": -1.7}, "B 2p": {"electrons_per_atom": 2.6, "centre_eV": -4.04, "lower_mark_eV": -6.3, "upper_mark_eV": -0.4}, "P 3p": {"electrons_per_atom": 3.9, "centre_eV": -4.06, "lower_mark_eV": -6.4, "upper_mark_eV": -0.7}}, "states_at_the_fermi_level_per_eV_per_atom": 0.47, "mean_states_per_eV_per_atom_in_ranges_from_the_fermi_level": {"−1.5 to 0 eV": 0.34, "−0.3 to 0 eV": 0.48, "0 to 0.3 eV": 0.48, "0 to 1.5 eV": 0.32}, "shares_at_the_fermi_level_percent": {"Pd 4d": 44, "P 3p": 16, "Sr 4d": 11, "B 2p": 10, "the rest": 19}, "states_at_the_fermi_level_per_eV_per_atom_of_its_element": {"Sr 4d": 0.26, "Pd 4d": 0.34, "B 2p": 0.47, "P 3p": 0.73}}, "ground_state": {"method": "r²SCAN", "program": "our DFT code", "energy_above_hull_meV_per_atom": 42, "magnetic_order": "none"}, "notes_on_the_results": {"notes": ["Within 1.5 eV of the Fermi level the density of states, per eV and atom and averaged over about 0.1 eV, is highest (0.69) at the lower end of that range. Within 1.5 eV of the Fermi level it is lowest (0.20) at the upper end of that range."]}, "run_times": {"this_property": ["Our DFT code, r²SCAN single point with density of states, 2 runs (10 atoms, 7×7×7 k-mesh, 13×13×13 k-mesh for the density of states): 20 to 29 s each on 16 vCPUs (AMD EPYC).", "Of these, the runs added for the analysis of the shells (methods run: r²SCAN) used 5.3 vCPU-minutes.", "Of these, the runs added for the analysis of the Fermi level (methods run: r²SCAN) used 7.7 vCPU-minutes.", "A calculation may also rest on runs that weren't added for it."]}}